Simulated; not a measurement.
{"formula": "GdPt3", "space_group": "Pm-3m", "property": "orbital make-up of the electronic states", "method": {"name": "r²SCAN, with Löwdin's projections of the states", "program": "our DFT code", "known_error": "In our tests on 61 crystals, our DFT code and VASP agreed within 0.05 eV on a centre and 1 point on a share nine times in ten, but another choice of orbitals often changes a share by 10 to 60% of itself, and typically moves a centre by 0.1 eV, or by 0.3 for an early metal's d and 0.7 for a metal's p."}, "notes": ["Our DFT code projects the states on free atoms' orbitals, made orthogonal by Löwdin's method, and our own script averages over energy, so counts and shares are approximate.", "A shell's centre is the mean energy of the middle 80% of its filled states, over all its element's atoms, and its marks are the means around their 10% and 90% points. Its count includes its share of the bonds, so a formally empty shell has one too.", "r²SCAN puts Gd's filled 4f states about 3 eV too high, and its empty ones too low.", "Energies are from the Fermi level, and states are counted down to −12 eV, or −17 for Gd 5d. A shell may have gaps between its marks, so its centre is a mean and needn't be a level. Weight in a distant band can pull a mark far out, and the centre too.", "Densities of states are of both spins, and are converged to about 5%, except beside narrow peaks and in dips. Those at the Fermi level are averaged over about 0.1 eV, so beside a steep edge they take in its tail.", "The rest of the states lies in shells that aren't named, such as most elements' outer s, or in no orbital, as between the atoms. Most metals' empty p shells aren't projected on, so their neighbours' counts and shares take in part of that weight.", "The d shell of Gd is wide enough to take in part of the neighbours' states, so its weight in the filled states and at the Fermi level can be too high.", "These states are calculated without spin–orbit coupling, which would split Gd 4f and Pt 5d.", "The remaining notes are on the crystal's structure and ground state.", "A non-collinear magnetic order, of which none was calculated, may be lower.", "r²SCAN can choose the wrong magnetic order in a metal."], "structure": {"cell": {"a": 4.119}, "sites": [["Gd", "1a", 0, 0, 0], ["Pt", "3c", 0, 0.5, 0.5]], "relaxed_in": "r²SCAN", "starting_structure": "a measured one from the Crystallography Open Database"}, "values": {"filled_shells": {"Gd 5d": {"electrons_per_atom": 2.3, "centre_eV": -3.41, "lower_mark_eV": -5.5, "upper_mark_eV": -0.7}, "Gd 4f": {"electrons_per_atom": 7.1, "centre_eV": -4.05, "lower_mark_eV": -4.4, "upper_mark_eV": -3.5}, "Pt 5d": {"electrons_per_atom": 9.0, "centre_eV": -2.94, "lower_mark_eV": -4.9, "upper_mark_eV": -1.0}}, "states_at_the_fermi_level_per_eV_per_atom": 0.69, "mean_states_per_eV_per_atom_in_ranges_from_the_fermi_level": {"−1.5 to 0 eV": 0.89, "−0.3 to 0 eV": 0.92, "0 to 0.3 eV": 0.48, "0 to 1.5 eV": 0.16}, "shares_at_the_fermi_level_percent": {"Pt 5d": 78, "Gd 5d": 9, "the rest": 13}, "states_at_the_fermi_level_per_eV_per_atom_of_its_element": {"Gd 5d": 0.25, "Gd 4f": 0.01, "Pt 5d": 0.72}}, "ground_state": {"method": "r²SCAN", "program": "our DFT code", "energy_above_hull_meV_per_atom": 0, "magnetic_order": "antiferromagnetic"}, "notes_on_the_results": {"notes": ["Within 1.5 eV of the Fermi level the density of states, per eV and atom and averaged over about 0.1 eV, is highest (1.18) at the lower end of that range. Within 1.5 eV of the Fermi level it is lowest (0.030) at the upper end of that range."]}, "run_times": {"this_property": ["Our DFT code, r²SCAN single point with density of states (8 atoms, 8×8×8 k-mesh, 14×14×14 k-mesh for the density of states, spin-polarised): 27 s on 16 vCPUs (AMD EPYC)."]}}